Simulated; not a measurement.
{"formula": "CH2O2·HF", "space_group": "Pnma", "property": "band gap", "method": {"name": "HSE06, without phonons or spin–orbit coupling, but for the values that name the coupling", "program": "dft", "known_error": "In our tests on crystals of molecules or rare-gas atoms, HSE06's gap was 2 to 4.6 eV narrower than our G₀W₀'s and 3.8 narrower than one measured band gap, though 0.3 above one edge of absorption."}, "notes": ["HSE06's band edges were sought on its k-mesh, at points where the ground state's bands lie at or near their edges, and where its own levels pointed to a narrower gap. So a place that symmetry doesn't fix is usually taken from those bands, and is only rough.", "Coordinates of k are in the reciprocal axes of the conventional cell."], "structure": {"cell": {"a": 6.465, "b": 5.335, "c": 7.166}, "sites": [["C", "4c", 0.2446, 0.25, 0.1224], ["H", "4c", 0.0913, 0.25, 0.0586], ["H", "4c", 0.1194, 0.25, 0.365], ["H", "4c", 0.3868, 0.25, 0.8145], ["O", "4c", 0.2593, 0.25, 0.3022], ["O", "4c", 0.4038, 0.25, 0.0264], ["F", "4c", 0.3796, 0.25, 0.6791]], "relaxed_in": "r²SCAN+rVV10", "starting_structure": "a measured one from the Crystallography Open Database"}, "values": {"band_gap_eV": 7.53, "gap_type": "indirect", "valence_top_at": "near k = (0.4, 0, 0)", "conduction_bottom_at": "Γ", "least_direct_gap_eV": 7.65, "least_direct_gap_at": "near k = (0.31, 0.13, 0.02)", "band_gap_with_spin_orbit_eV": 7.53}, "ground_state": {"method": "r²SCAN+rVV10", "program": "dft", "energy_above_hull_meV_per_atom": 111, "band_gap_eV": 6.1, "magnetic_order": "none"}, "notes_on_the_results": {"notes": ["Spin–orbit coupling doesn't change the gap in r²SCAN on this structure, and so is taken not to change HSE06's.", "The remaining notes are on the crystal's structure and ground state.", "Its volume ends 9% smaller than in the measured structure from which it began. The calculation leaves out thermal and zero-point expansion."]}, "run_times": {"this_property": ["HSE06 single point with band energies (28 atoms, 36 k-points, bands at 9 k-points): 20 s on 16 vCPUs (Intel Xeon).", "r²SCAN single point (28 atoms, 48 k-points): 7 s on 4 vCPUs (Intel Xeon).", "r²SCAN single point (28 atoms, 160 k-points): 9 s on 16 vCPUs (Intel Xeon).", "r²SCAN single point with band energies, 2 runs (28 atoms, 48 k-points): 8 s (bands at 29 k-points) and 18 s (bands at 74 k-points) on 16 vCPUs (Intel Xeon).", "r²SCAN single point with band energies (28 atoms, 48 k-points, bands at 15 k-points): 11 s on 4 vCPUs (Intel Xeon).", "r²SCAN+SOC single point with band energies (28 atoms, 48 k-points, with a search for the band edges over many further k-points): 18 s on 16 vCPUs (Intel Xeon).", "Together these used 21 vCPU-minutes.", "Of these, the runs added for a study of the band edges with spin–orbit coupling (methods run: r²SCAN, r²SCAN+SOC) used 15 vCPU-minutes.", "A calculation may also rest on runs that weren't added for it."]}}